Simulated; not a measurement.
{"formula": "Y2Au3Al6", "space_group": "P-62m", "property": "orbital make-up of the electronic states", "method": {"name": "r²SCAN, with Löwdin's projections of the states", "program": "our DFT code", "known_error": "In our tests on 61 crystals, our DFT code and VASP agreed within 0.05 eV on a centre and 1 point on a share nine times in ten, but another choice of orbitals often changes a share by 10 to 60% of itself, and typically moves a centre by 0.1 eV, or by 0.3 for an early metal's d and 0.7 for a metal's p."}, "notes": ["Our DFT code projects the states on free atoms' orbitals, made orthogonal by Löwdin's method, and our own script averages over energy, so counts and shares are approximate.", "A shell's centre is the mean energy of the middle 80% of its filled states, over all its element's atoms, and its marks are the means around their 10% and 90% points. Its count includes its share of the bonds, so a formally empty shell has one too.", "Energies are from the Fermi level, and states are counted down to −12 eV, or −17 for Y 4d and Al 3p. A shell may have gaps between its marks, so its centre is a mean and needn't be a level. Weight in a distant band can pull a mark far out, and the centre too.", "Densities of states are of both spins, and are converged to about 5%, except beside narrow peaks and in dips. Those at the Fermi level are averaged over about 0.1 eV, so beside a steep edge they take in its tail.", "The rest of the states lies in shells that aren't named, such as most elements' outer s, or in no orbital, as between the atoms. Most metals' empty p shells aren't projected on, so their neighbours' counts and shares take in part of that weight.", "The d shell of Y is wide enough to take in part of the neighbours' states, so its weight in the filled states and at the Fermi level can be too high.", "These states are calculated without spin–orbit coupling, which would split Au 5d."], "structure": {"cell": {"a": 7.727, "c": 4.191}, "sites": [["Y", "2c", "1/3", "2/3", 0], ["Au", "3g", 0.3728, 0, 0.5], ["Al", "3f", 0.1946, 0, 0], ["Al", "3g", 0.6983, 0, 0.5]], "relaxed_in": "r²SCAN", "starting_structure": "a calculated one from the Alexandria database"}, "values": {"filled_shells": {"Y 4d": {"electrons_per_atom": 2.0, "centre_eV": -2.38, "lower_mark_eV": -6.5, "upper_mark_eV": -0.2}, "Au 5d": {"electrons_per_atom": 9.5, "centre_eV": -5.8, "lower_mark_eV": -6.6, "upper_mark_eV": -4.5}, "Al 3p": {"electrons_per_atom": 2.3, "centre_eV": -3.35, "lower_mark_eV": -7.5, "upper_mark_eV": -0.6}}, "states_at_the_fermi_level_per_eV_per_atom": 0.48, "mean_states_per_eV_per_atom_in_ranges_from_the_fermi_level": {"−1.5 to 0 eV": 0.47, "−0.3 to 0 eV": 0.45, "0 to 0.3 eV": 0.41, "0 to 1.5 eV": 0.27}, "shares_at_the_fermi_level_percent": {"Al 3p": 45, "Y 4d": 37, "Au 5d": 5, "the rest": 14}, "states_at_the_fermi_level_per_eV_per_atom_of_its_element": {"Y 4d": 0.97, "Au 5d": 0.083, "Al 3p": 0.39}}, "ground_state": {"method": "r²SCAN", "program": "our DFT code", "energy_above_hull_meV_per_atom": 33, "magnetic_order": "none"}, "notes_on_the_results": {"notes": ["Within 1.5 eV of the Fermi level the density of states, per eV and atom and averaged over about 0.1 eV, is highest (0.54) at −0.95 eV. It stays above half of that from −2.78 to +0.53 eV, which reaches beyond those 1.5 eV. Within 1.5 eV of the Fermi level it is lowest (0.14) at +1.25 eV."]}, "run_times": {"this_property": ["Our DFT code, r²SCAN single point with density of states (11 atoms, 324 k-points, 1,600-point k-mesh for the density of states): 23 s on 16 vCPUs (AMD EPYC)."]}}